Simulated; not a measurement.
{"formula": "VRuAs", "space_group": "F-43m", "property": "point defect", "of": {"defect": "interstitial H"}, "method": {"name": "r²SCAN supercell at one k-point, searched from several starting structures in PBEsol, corrected for its size, and set against HSE06's band edges", "program": "VASP 6.6.1, with our DFT code for the band edges and the permittivity, and pydefect 0.10.1 for the correction", "known_error": "Hydrogen's levels were 0.07 eV from measured ones on average in eight semiconductors; formation energies were 0.5 eV off for Schottky and Frenkel pairs, nearly all in halides, and a like calculation of neutral oxygen vacancies was 0.8 eV off."}, "notes": ["H₂ is taken as no richer than at 1000 K and 1 bar, and all else is at 0 K."], "caution": "Some of these results are doubtful; see the notes after them.", "structure": {"cell": {"a": 5.75}, "sites": [["V", "4a", 0, 0, 0], ["Ru", "4c", 0.25, 0.25, 0.25], ["As", "4b", 0.5, 0.5, 0.5]], "relaxed_in": "r²SCAN", "starting_structure": "a calculated one from the Open Quantum Materials Database"}, "values": {"host_band_gap_eV": 1.16, "stable_charges": [1, -1], "further_charges_may_be_stable": true, "transition_levels": [{"charges": "+1/-1", "above_valence_band_eV": 1.14, "below_conduction_band_eV": 0.03}], "formation_energy_with_fermi_level_at_valence_band_top_eV": {"+1": 0.95, "-1": 3.23}, "formation_energy_with_fermi_level_in_mid_gap_eV": 1.53, "growth_for_these_energies": {"favours_the_defect": "most", "chemical_potentials_from_elements_at_0_K_eV": {"H": -0.71}, "in_equilibrium_with": ["H₂ gas at 1000 K and 1 bar"]}}, "ground_state": {"method": "r²SCAN", "program": "our DFT code", "energy_above_hull_meV_per_atom": 0, "magnetic_order": "none"}, "notes_on_the_results": {"notes": ["Charges from +1 to −1 were calculated, in a supercell of 48 atoms whose images lie 10.0 Å apart. There, at one mean-value k-point, away from Γ, VASP relaxed 13 defect structures with PBEsol, and then, with r²SCAN, the best at each charge that the defect held. A relaxation stops, often at its first step in the second functional, once it is predicted to gain under 4 meV more in the first or 8 meV in the second, and that gain is counted. One that runs out of steps may have up to 50 meV left. The size correction (after Kumagai and Oba) uses a static permittivity of 45.", "Aligned by the mean electrostatic potential, HSE06's valence-band top lies 0.29 eV below r²SCAN's, and its conduction-band bottom 0.45 eV above r²SCAN's, whose gap is 0.43 eV with the supercell's settings. Unless it is said below, a deep level stays put while those edges move, so its depth changes by that edge's shift.", "The level (+1/−1) takes more than one electron at once, but there the charge 0 lies 0.02 eV higher by a hydrogen-like estimate, so near that a negative U isn't shown.", "At a charge of +1, it has 1 Ru at 1.63 Å. At a charge of −1, it has 1 V at 1.61 Å.", "The level (+1/−1) lies inside r²SCAN's own conduction band, and would leave the gap if it moved with that edge to HSE06's. The level (+1/−1) lies so near the conduction-band bottom that the charge −1 may not be stable. Only its likeliest places were calculated, so a lower one may have been missed. Only the nearest neighbours are listed, so longer bonds may be left out.", "The remaining notes are on the crystal's structure and ground state.", "Learned potentials relaxed some other structures of this formula and put them higher, and DFT didn't calculate them, so one may still be lower.", "In r²SCAN, a gap as narrow as this crystal's is often half the real one, or less."]}, "run_times": {"this_property": ["Our DFT code, r²SCAN single point (3 atoms, 6×6×6 k-mesh): 5 s on 4 vCPUs (AMD EPYC).", "Our DFT code, HSE06 single point with band energies (3 atoms, 7×7×7 k-mesh, bands at 7 k-points): 45 s on 16 vCPUs (AMD EPYC).", "Our DFT code, r²SCAN single point with band energies (3 atoms, 7×7×7 k-mesh, bands at 4 k-points): 5 s on 4 vCPUs (AMD EPYC).", "Our DFT code, r²SCAN DFPT Γ-point phonons, permittivity and Born charges with their ground state (3 atoms, 8×8×8 k-mesh, further k-points of its own for the field's response): 19 s on 4 vCPUs (AMD EPYC).", "pydefect, finite-size charge corrections, 12 runs: 2 to 3 s each on 4 vCPUs (AMD EPYC), summing to 27 s.", "Its runs, timed or not, include those on the perfect crystal, and any on an element, but not those behind its hull of competing phases."]}}